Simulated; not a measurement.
{"title": "The residual resistivity of RuAl (CsCl type) with O between the sites, 11.8 for each 100 of all its sites", "composition, at.%": {"Ru": 44.7, "Al": 44.7, "O": 10.5}, "the perfect crystal": "RuAl (CsCl type), Pm-3m (221)", "series": ["The residual resistivity of RuAl (CsCl type) with O between the sites", "The residual resistivity of RuAl (CsCl type) with defects, about 12 for each 100 of all the crystal's sites", "The residual resistivity of conductors with O between the sites, about 12 for each 100 of all the crystal's sites"], "method": "The Kubo–Greenwood formula, summed by our own script on the levels and velocities of plane-wave PAW DFT in VASP 6.6.1, in r²SCAN, PBEsol and LDA, all on structures that PBEsol relaxed at 520 eV on 2×2×2 k-points. Each method has one self-consistent run on each cell, on 8 other inequivalent k-points, at 400 eV, with a Gaussian smearing of 0.1 eV and the PBE PAW datasets O, Al and Ru. The runs have no spin, and no moments were tried. A periodic cell conducts perfectly by itself, so each one's conductivity, as a mean over directions, was summed with an added scattering rate η of 0.1 to 0.5 eV (a Lorentzian's half width), and fitted to 1/(ρ + aη) + cη. The result is the cells' mean ρ, and the extrapolation is our own. The atoms are at rest, so it leaves out phonons, as well as grain boundaries, surfaces, spin–orbit coupling and localisation beyond the cell.", "structures found by": "Three supercells of different shapes each had 106 Ru and 106 Al sites. In each, 25 O atoms were put at random, but at least 2.45 Å apart, on images of one place. That place is the lowest that the learned potential PET-MAD found for a lone one, by relaxing it from 4 holes and points between neighbours. Each cell was shaken and relaxed on PET-MAD, and PBEsol then relaxed its atoms and its cell. The disorder is frozen in, and wasn't annealed. We didn't calculate whether the crystal would hold so much, or would hold it in this form, so a real film may instead have other defects, clusters or a second phase.", "our tests": "We compared about 680 of our results with about 3 defects for each 100 sites, in PBEsol, with the dilute limit by another method and program, which they needn't match exactly. In hosts with ample carriers, about 530 defects with no spin gave a median of 0.99 times that limit, with four fifths between 0.78 and 1.22 times, and all between 0.3 and 2.5. Another 70 weak scatterers, whose limit is under 5 µΩ·cm, gave 0.8 to 2.3 times, and 34 that were run with spin 0.2 to 1.9. In semimetals and other hosts with few carriers, 46 gave 0.1 to 3.3 times. That leaves out the cases that we call unresolved and ten whose guests lay in another place, and no larger amount was compared. The functionals share these errors, so their spread is no bound on them.", "lab check": "This method narrowly passed its lab check on crystals. r²SCAN (or PBEsol, for three with moments) was off by a factor of 1.32 on average, where our limit for passing is 1.35, against the measured residual resistivities of 21 crystals with 2 to 26% of vacancies or solutes. It gave 0.6 to 1.3 times the measured value, but 3.5 times for one nitride whose perfect crystal is unstable. It put in the right order all ten pairs that differ only in amount, and whose measured values differ by over 20%. None had interstitials or exchanged atoms, and none was of NiAl, TiN, Ru, Mo, Rh or Ir.", "doubts": ["Some of these results are doubtful; see the notes after them."], "results": {"r²SCAN": {"the residual resistivity, in µΩ·cm": 180, "the same from each cell alone, µΩ·cm": [146, 239, 154], "the same from η of 0.2 to 0.6 eV, µΩ·cm": 179, "the same for the perfect crystal, which should give zero, µΩ·cm": 0.2, "states at the Fermi level, per eV and atom": 0.44, "the perfect crystal's states there": 0.78}, "PBEsol": {"the residual resistivity, in µΩ·cm": 157, "the same from each cell alone, µΩ·cm": [130, 206, 137], "the same from η of 0.2 to 0.6 eV, µΩ·cm": 158, "the same for the perfect crystal, which should give zero, µΩ·cm": 0.2, "states at the Fermi level, per eV and atom": 0.53, "the perfect crystal's states there": 0.81}, "LDA": {"the residual resistivity, in µΩ·cm": 157, "the same from each cell alone, µΩ·cm": [129, 204, 137], "the same from η of 0.2 to 0.6 eV, µΩ·cm": 157, "the same for the perfect crystal, which should give zero, µΩ·cm": 0.2, "states at the Fermi level, per eV and atom": 0.53, "the perfect crystal's states there": 0.81}}, "the methods' range, as % of their mean": 14, "the resistivity over the number of defects for each 100 of all the sites, µΩ·cm": {"r²SCAN": 15, "PBEsol": 13, "LDA": 13}, "the relaxed cells, in PBEsol": {"density, g/cm³": 7.7, "the perfect crystal's density, g/cm³": 8.06, "swelling over the perfect crystal with as many sites, % by volume (unsure by 0.5 points or more)": 7.8, "a guest's mean number of host atoms within 1.25 times its distance from the second nearest": {"Al": 2.0, "Ru": 3.0}, "the largest principal strain of any cell against the perfect crystal, at equal volumes, % (unsure by up to 2 points)": 1.0, "rms move of the atoms from their sites, Å": 0.19, "shortest and typical distance from an atom of the first element to the nearest of the second, Å": {"O–O": [2.39, 2.95], "O–Al": [1.77, 1.82], "O–Ru": [1.96, 2.09], "Al–Al": [2.6, 2.82], "Al–Ru": [2.4, 2.51], "Ru–Ru": [2.41, 2.94]}}, "the first cell": {"vectors, Å": [[0.012, -12.305, 6.087], [3.109, -6.181, -12.224], [15.137, 3.031, 2.984]], "atoms, Å": [["O", 12.16, -4.86, -4.06], ["O", 1.7, -10.81, -0.09], ["O", 10.48, -12.36, -1.54], ["O", 10.45, -6.21, 1.22], ["O", 13.93, -4.65, 5.99], ["O", 9.17, -0.78, -1.28], ["O", 9.11, -7.88, 4.61], ["O", 4.24, -13.53, -6.21], ["O", 12.23, -7.21, -4.56], ["O", 13.75, -3.05, -4.69], ["O", 9.07, -1.23, 1.17], ["O", 13.44, -9.39, -4.33], ["O", 7.55, -6.2, -7.65], ["O", 10.97, -9.3, -7.53], ["O", 13.38, -0.04, -1.23], ["O", 7.55, -13.87, -0.03], ["O", 7.64, -15.43, -4.63], ["O", 9.12, -10.55, -4.63], ["O", 6.04, -1.52, -1.5], ["O", 1.5, -3.11, -1.63], ["O", 13.36, -12.27, -4.33], ["O", 8.97, -10.64, -7.03], ["O", 13.38, -9.32, 4.84], ["O", 7.87, -6.23, 1.22], ["O", 1.18, -7.1, 3.05], ["Al", 4.57, -10.65, -7.65], ["Al", 4.59, -17.02, -4.59], ["Al", 4.6, -13.89, -4.43], ["Al", 4.58, -13.88, -1.6], ["Al", 4.54, -10.72, -4.57], ["Al", 4.58, -10.78, -1.63], ["Al", 4.6, -10.85, 1.51], ["Al", 4.53, -10.87, 4.56], ["Al", 4.54, -7.75, -7.68], ["Al", 4.58, -7.68, -4.62], ["Al", 4.59, -7.7, -1.56], ["Al", 4.56, -7.78, 1.45], ["Al", 4.47, -7.74, 4.55], ["Al", 4.55, -4.62, -7.65], ["Al", 4.55, -4.67, -4.62], ["Al", 4.53, -4.71, -1.54], ["Al", 4.51, -4.65, 1.45], ["Al", 7.33, -10.85, -7.71], ["Al", 4.53, -13.86, 1.51], ["Al", 4.23, -1.55, -1.53], ["Al", 4.45, -1.63, 1.49], ["Al", 7.63, -17.27, -4.67], ["Al", 7.49, -13.6, -4.64], ["Al", 7.54, -13.81, -1.84], ["Al", 7.31, -10.77, -4.62], ["Al", 7.52, -10.73, -1.59], ["Al", 7.53, -10.78, 1.53], ["Al", 7.5, -10.74, 4.46], ["Al", 7.48, -8.02, -7.73], ["Al", 7.46, -7.65, -4.53], ["Al", 7.48, -7.81, -1.58], ["Al", 7.48, -7.98, 1.51], ["Al", 7.27, -7.75, 4.51], ["Al", 10.64, -13.91, -4.61], ["Al", 7.6, -4.38, -7.62], ["Al", 7.56, -4.65, -4.56], ["Al", 7.54, -4.6, -1.63], ["Al", 7.5, -4.49, 1.57], ["Al", 7.47, -4.9, 4.48], ["Al", 7.57, -1.6, -4.31], ["Al", 7.8, -1.89, -1.57], ["Al", 7.35, -1.62, 1.57], ["Al", 10.61, -7.53, -7.76], ["Al", 10.53, -4.59, -10.57], ["Al", 10.65, -14.16, -1.57], ["Al", 10.92, -10.77, -4.57], ["Al", 10.56, -10.53, -1.44], ["Al", 10.68, -10.78, 1.49], ["Al", 10.69, -10.74, 4.4], ["Al", 10.5, -7.58, -4.48], ["Al", 10.55, -7.84, -1.5], ["Al", 10.65, -7.99, 1.48], ["Al", 10.93, -7.69, 4.45], ["Al", 13.74, -14.03, -4.53], ["Al", 10.64, -4.62, -7.69], ["Al", 10.46, -4.67, -4.7], ["Al", 10.59, -4.49, -1.58], ["Al", 10.71, -4.46, 1.53], ["Al", 10.81, -4.7, 4.49], ["Al", 10.65, -1.57, -4.59], ["Al", 10.73, -1.69, -1.57], ["Al", 10.81, -1.67, 1.51], ["Al", 13.79, -7.66, -7.8], ["Al", 10.68, 1.63, 1.75], ["Al", 13.71, -13.9, -1.54], ["Al", 14.18, -10.85, -5.05], ["Al", 13.73, -10.8, -1.47], ["Al", 13.74, -10.8, 1.39], ["Al", 14.03, -10.83, 4.13], ["Al", 13.96, -7.64, -4.76], ["Al", 13.85, -7.79, -1.49], ["Al", 13.72, -7.72, 1.37], ["Al", 13.83, -7.63, 4.28], ["Al", 13.63, -7.78, 7.66], ["Al", 13.71, -4.65, -7.73], ["Al", 13.85, -4.9, -4.75], ["Al", 13.8, -4.6, -1.53], ["Al", 13.71, -4.62, 1.4], ["Al", 13.75, -4.67, 4.19], ["Al", 16.78, -10.9, -4.45], ["Al", 13.73, -1.24, -4.63], ["Al", 13.8, -1.78, -1.63], ["Al", 13.68, -1.66, 1.43], ["Al", 13.64, -1.45, 4.28], ["Al", 13.62, 1.57, 1.54], ["Al", 16.75, -4.65, -7.74], ["Al", 16.75, -13.88, -1.58], ["Al", 16.72, -10.86, -1.55], ["Al", 16.82, -10.86, 1.32], ["Al", 1.64, -13.85, 1.48], ["Al", 16.65, -7.5, -4.63], ["Al", 16.68, -7.63, -1.57], ["Al", 1.63, -10.74, -1.92], ["Al", 1.6, -10.8, 1.75], ["Al", 1.56, -10.84, 4.58], ["Al", 16.76, -4.7, -4.69], ["Al", 16.72, -4.66, -1.62], ["Al", 1.6, -7.7, -1.61], ["Al", 1.61, -7.78, 1.38], ["Al", 1.69, -8.09, 4.46], ["Al", 16.81, -1.59, -4.72], ["Al", 1.61, -4.7, -4.63], ["Al", 1.62, -4.95, -1.55], ["Al", 1.54, -4.65, 1.41], ["Al", 1.46, -1.27, -1.5], ["Al", 4.58, -7.7, -10.73], ["Ru", 18.04, -8.85, -6.21], ["Ru", 18.23, -15.42, -3.13], ["Ru", 3.14, -15.51, -6.13], ["Ru", 3.14, -15.42, -3.11], ["Ru", 2.88, -12.07, -6.14], ["Ru", 3.1, -12.31, -3.14], ["Ru", 3.17, -12.37, -0.07], ["Ru", 3.05, -12.36, 3.01], ["Ru", 3.11, -9.25, -9.27], ["Ru", 3.06, -9.21, -6.12], ["Ru", 3.11, -9.18, -3.1], ["Ru", 3.13, -9.25, -0.06], ["Ru", 3.16, -9.37, 3.01], ["Ru", 3.09, -6.2, -9.19], ["Ru", 3.08, -6.19, -6.15], ["Ru", 3.1, -6.2, -3.11], ["Ru", 3.1, -6.23, -0.02], ["Ru", 3.07, -6.18, 2.99], ["Ru", 3.13, -3.08, -6.12], ["Ru", 3.08, -3.13, -3.13], ["Ru", 3.04, -3.13, -0.01], ["Ru", 3.0, -0.05, 0.02], ["Ru", 6.18, -15.57, -6.16], ["Ru", 6.08, -15.45, -3.08], ["Ru", 6.0, -12.31, -6.18], ["Ru", 6.05, -12.3, -3.09], ["Ru", 6.04, -12.3, -0.03], ["Ru", 6.06, -12.32, 3.03], ["Ru", 6.04, -9.3, -9.27], ["Ru", 6.04, -9.22, -6.12], ["Ru", 6.04, -9.23, -3.09], ["Ru", 6.02, -9.3, -0.04], ["Ru", 6.03, -9.29, 3.03], ["Ru", 6.08, -9.3, 6.06], ["Ru", 6.06, -6.2, -9.19], ["Ru", 6.02, -6.16, -6.13], ["Ru", 6.04, -6.15, -3.07], ["Ru", 6.1, -6.18, -0.06], ["Ru", 5.86, -6.27, 2.99], ["Ru", 6.04, -3.15, -6.11], ["Ru", 6.0, -3.15, -3.13], ["Ru", 6.03, -3.15, 0.01], ["Ru", 5.95, -3.1, 2.95], ["Ru", 6.12, 0.01, 0.02], ["Ru", 9.11, -15.39, -3.06], ["Ru", 9.09, -12.58, -6.14], ["Ru", 9.07, -12.37, -3.13], ["Ru", 9.07, -12.23, 0.06], ["Ru", 9.12, -12.3, 2.85], ["Ru", 9.05, -8.88, -5.99], ["Ru", 9.08, -9.17, -3.03], ["Ru", 9.04, -9.28, 0.01], ["Ru", 9.12, -9.3, 2.98], ["Ru", 9.1, -9.34, 6.2], ["Ru", 9.11, -6.19, -9.23], ["Ru", 9.16, -6.17, -6.14], ["Ru", 9.09, -6.17, -3.02], ["Ru", 9.09, -6.18, -0.41], ["Ru", 9.12, -6.17, 3.29], ["Ru", 9.16, -3.11, -6.13], ["Ru", 9.14, -3.16, -3.18], ["Ru", 9.09, -3.31, 0.05], ["Ru", 9.16, -3.25, 3.09], ["Ru", 9.11, 0.55, 0.16], ["Ru", 12.15, -15.38, -3.08], ["Ru", 12.16, -12.26, -6.18], ["Ru", 12.07, -12.29, -2.85], ["Ru", 12.17, -12.32, 0.03], ["Ru", 12.15, -12.35, 3.01], ["Ru", 12.46, -9.33, -6.23], ["Ru", 12.11, -9.29, -2.82], ["Ru", 12.18, -9.26, -0.01], ["Ru", 12.23, -9.29, 2.92], ["Ru", 11.93, -9.25, 6.19], ["Ru", 12.16, -6.16, -9.24], ["Ru", 12.19, -6.18, -6.43], ["Ru", 12.21, -6.28, -2.62], ["Ru", 12.13, -6.19, -0.17], ["Ru", 12.27, -6.21, 2.94], ["Ru", 12.36, -6.36, 5.93], ["Ru", 12.16, -3.08, -6.2], ["Ru", 12.18, -3.02, -3.07], ["Ru", 12.16, -3.13, -0.08], ["Ru", 12.18, -3.12, 2.99], ["Ru", 11.92, 0.07, 0.11], ["Ru", 12.13, 0.0, 2.94], ["Ru", 15.24, -15.38, -3.04], ["Ru", 15.24, -12.33, -3.08], ["Ru", 15.25, -12.36, -0.1], ["Ru", 15.42, -12.38, 2.86], ["Ru", 15.4, -9.06, -6.36], ["Ru", 15.31, -9.26, -3.14], ["Ru", 15.24, -9.3, -0.1], ["Ru", 15.37, -9.32, 2.78], ["Ru", 15.21, -9.33, 6.0], ["Ru", 15.24, -6.16, -6.29], ["Ru", 15.16, -6.17, -3.08], ["Ru", 15.19, -6.16, -0.08], ["Ru", 15.26, -6.17, 2.89], ["Ru", 15.14, -6.48, 6.04], ["Ru", 15.27, -3.12, -6.21], ["Ru", 15.27, -3.13, -3.16], ["Ru", 15.23, -3.12, -0.1], ["Ru", 15.2, -3.12, 2.94], ["Ru", 15.19, -0.06, -0.14], ["Ru", 15.13, -0.01, 2.93]]}, "notes_on_the_results": {"doubts": ["In r²SCAN, PBEsol and LDA the cells differ so much that the value is over 15% unsure."]}, "run_times": ["relaxations with the learned potential PET-MAD, and not DFT, 5 runs (55 to 237 atoms): 30 to 169 s each on 4 vCPUs (AMD EPYC).", "PBEsol relaxation, in VASP, 6 runs (212 to 237 atoms): 862 to 8,104 s each on 32 vCPUs (AMD EPYC, Intel Xeon).", "r²SCAN single point with optical matrix elements, in VASP, 6 runs (212 to 237 atoms): 1,491 to 5,069 s each on 32 vCPUs (AMD EPYC).", "PBEsol single point with optical matrix elements, in VASP, 6 runs (212 to 237 atoms): 1,278 to 2,122 s each on 32 vCPUs (AMD EPYC, Intel Xeon).", "LDA single point with optical matrix elements, in VASP, 6 runs (212 to 237 atoms): 1,109 to 2,740 s each on 32 vCPUs (AMD EPYC)."]}